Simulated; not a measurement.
{"formula": "EuAuSb", "space_group": "P6_3/mmc", "property": "relaxed structure and ground state", "method": {"name": "revPBE", "program": "dft", "in_general": "The crystal is relaxed with density functional theory in a plane-wave PAW code, using revPBE, a GGA functional, with spin. DFT starts from a learned potential's guess (PET-MAD or PET-OMat) where that lies near the starting structure, and from the starting structure too where the guess goes far. A few collinear magnetic orders are tried wherever a moment survives, and the relaxation keeps the starting symmetry unless such an order lowers it. All this is at 0 K, for perfectly ordered crystals, without zero-point energy, spin–orbit coupling, a Hubbard U or long-range dispersion forces."}, "notes": ["Eu's 4f electrons are in the valence. Functionals often place such levels poorly, and we haven't tested revPBE on them."], "values": {"volume_Å3_per_atom": 28.09, "density_g_per_cm3": 9.28, "formation_energy_eV_per_atom": -0.866, "band_gap_eV": 0.0, "magnetic_order": "ferromagnetic", "net_spin_moment_μB_per_formula_unit": 6.99, "largest_atomic_spin_moment_μB": 6.88}, "structure": {"cell": {"a": 4.773, "c": 8.541}, "sites": [["Eu", "2a", 0, 0, 0], ["Au", "2c", "1/3", "2/3", 0.25], ["Sb", "2d", "1/3", "2/3", 0.75]], "relaxed_in": "revPBE", "starting_structure": "a measured one from the Crystallography Open Database", "before_relaxation": {"space_group": "P6_3/mmc", "cell": {"a": 4.669, "c": 8.486}, "sites": [["Eu", "2a", 0, 0, 0], ["Au", "2c", "1/3", "2/3", 0.25], ["Sb", "2d", "1/3", "2/3", 0.75]]}}, "measured": ["Measured at an unlisted temperature: a = 4.669 Å and c = 8.486 Å (Zeitschrift für Naturforschung B 36, 1193, 1981; COD 7209387). The relaxed volume is 5.2% larger."], "notes_on_the_results": {"notes": ["Relaxed EuAuSb: space group P6_3/mmc, 6 atoms in the primitive cell, 28.09 Å³ per atom, 9.28 g/cm³", "Neighbours: Eu has 6 Au at 3.49 Å and 6 Sb at 3.49 Å. Au has 3 Sb at 2.76 Å and 6 Eu at 3.49 Å. Sb has 3 Au at 2.76 Å and 6 Eu at 3.49 Å.", "Formation energy: −0.866 eV per atom, from bcc Eu (space group Im-3m, antiferromagnetic in revPBE), fcc Au (space group Fm-3m) and rhombohedral Sb (space group R-3m).", "Magnetism: ferromagnetic, with a net moment of 6.99 μB per formula unit (μ₀M = 0.967 T). The moments within atomic spheres, whose radii are about 0.4 of each atom's shortest bond and so grow with it, are Eu 6.88, Sb −0.03 μB.", "This is the lowest state found from seven collinear starts. On the structure relaxed from parallel spins, rougher runs with fewer k-points give the states these energies in meV per Eu, by the share of Eu–Eu pairs that are opposed: parallel, 0; half at 4.27 Å and none at 4.77 Å, +6.6; none at 4.27 Å and 2/3 at 4.77 Å, +9.7; half at 4.27 Å and 1/3 at 4.77 Å, +10.3; all at 4.27 Å and none at 4.77 Å, +11.3. With the full k-points, and relaxed only where that promised a gain, the best other state of short period lies 8.7 meV per Eu higher. An order that turns over less often, as with two layers up and two down, or unevenly, as with one spin in four, lies closer to parallel spins, at +5.6 meV per Eu with the full k-points, but isn't counted as the best other state. The list leaves out further states, from +11.7 up.", "Band gap (revPBE): none, as the valence and conduction bands overlap, by at least 0.61 eV. The density of states at the Fermi level, averaged over about 0.1 eV, is 0.18 per eV per atom. Its spin polarisation is 85%, in favour of the majority spin."]}, "run_times": {"this_calculation": ["revPBE single point, 10 runs (spin-polarised): from 6 s (6 atoms, 75 k-points) to 61 s (12 atoms, 324 k-points) on 4 vCPUs, summing to 4.3 min.", "revPBE single point, 2 runs (spin-polarised): 13 s (12 atoms, 324 k-points) and 18 s (24 atoms, 64 k-points, light settings) on 16 vCPUs (AMD EPYC).", "revPBE relaxation (6 atoms, 320 k-points, spin-polarised, 5 steps): 18 s on 4 vCPUs (AMD EPYC).", "revPBE single point with band energies, 3 runs (6 atoms, 648 k-points, spin-polarised): from 18 s (bands at 13 k-points) to 34 s (bands at 128 k-points) on 4 vCPUs (AMD EPYC), summing to 73 s.", "revPBE single point with band energies (6 atoms, 648 k-points, bands at 349 k-points, spin-polarised): 31 s on 16 vCPUs (Intel Xeon).", "Together these used 40 vCPU-minutes."]}}